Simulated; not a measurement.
{"formula": "ScRh2Al", "space_group": "Fm-3m", "property": "surface energy and work function", "of": {"face": "(1 1 0)", "termination": "ScRh2Al, with ScRh2Al at 2.19 Å beneath it as cut"}, "method": {"name": "r²SCAN on a slab", "program": "dft", "known_error": "In our r²SCAN tests, work functions were 0.2 eV too low on average and up to 0.7 (37 faces of 16 crystals), and five elements' mean surface energies within 21% of measurement; compounds' are untested."}, "notes": ["The surface stress is rough: in our test on one face of a metal, it went from 0.8 to 1.9 N/m with the mesh and the thickness.", "The cut breaks 14.8 Rh–Al (2.68 Å), 14.8 Rh–Rh (3.09 Å), 14.8 Sc–Al (3.09 Å) and 14.8 Sc–Rh (2.68 Å) bonds per nm², for the two new faces together.", "The slab is bare and stoichiometric. A learned potential (PET-OMat) chose its cut and starting positions, from which r²SCAN relaxed it. A reconstruction may have been missed, and no other thickness was tried."], "structure": {"cell": {"a": 6.184}, "sites": [["Sc", "4a", 0, 0, 0], ["Rh", "8c", 0.25, 0.25, 0.25], ["Al", "4b", 0.5, 0.5, 0.5]], "relaxed_in": "r²SCAN", "starting_structure": "a calculated one from the Open Quantum Materials Database", "slab": {"atoms": 28, "thickness_A": 15.3, "surface_cell": {"a": 4.37, "b": 6.18, "gamma": 90.0}}}, "values": {"surface_energy_J_per_m2": 1.98, "work_function_eV": 4.18, "tensile_surface_stress_averaged_over_directions_N_per_m": 2.8, "outer_atoms_move_out_from_slab_middle_A": {"Rh": -0.13, "Sc": 0.13, "Al": -0.01}}, "ground_state": {"method": "r²SCAN", "program": "dft", "energy_above_hull_meV_per_atom": 0, "magnetic_order": "none"}, "run_times": {"this_property": ["The learned potential PET-OMat, first guess at the structure, which DFT may not use (4 atoms): 19 s on 4 vCPUs (AMD EPYC).", "The learned potential PET-OMat, screening and relaxations of candidate slabs, 3 runs (at most 112 atoms): from 20 s (1 face) to 53 s (8 faces) on 16 vCPUs, summing to 1.7 min.", "r²SCAN relaxation in a fixed cell, 5 runs (cell with vacuum): from 19 s (28 atoms, 54 k-points, 4 steps) to 64 s (32 atoms, 45 k-points, 6 steps) on 16 vCPUs, summing to 2.7 min.", "r²SCAN single point, 5 runs: from 17 s (28 atoms, 117 k-points, cell with vacuum) to 92 s (32 atoms, 104 k-points, cell with vacuum) on 16 vCPUs, summing to 3.1 min.", "r²SCAN single point, 5 runs: from 61 s (4 atoms, 3,211 k-points) to 1.9 min (4 atoms, 3,510 k-points) on 4 vCPUs (Intel Xeon), summing to 7.1 min.", "Together these used 2.5 vCPU-hours.", "These runs were for 5 cuts of its faces together."]}}